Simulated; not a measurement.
{"material": "amorphous SiO₂/largely crystalline HfO₂ with an oxide layer of 50% La and 50% Sm", "family": "dipole layers between amorphous silica and largely crystalline hafnia", "design": {"dopant": "La", "codopant": "Sm", "share": 50}, "added_cations_1e14_per_cm2": {"La": 3.63, "Sm": 3.63}, "method": "Learned potentials made this structure. NEP89 quenched the two films, and PET-MAD relaxed them, and then, with every mass set to 25 u, melted the middle of the stack at 5000 K, held it at 3200 K for 4.5 ps, cooled it to 1400 K in 9 ps and then to 100 K, and relaxed it. r²SCAN in our DFT code at 500 eV (PAW, Γ point, dipole correction) then relaxed it for up to 12 steps, towards 0.12 eV/Å. Atoms tagged 0 stayed where the potentials put them, and those tagged 2 moved as one body. The undoped stacks' and crystalline oxides' values were calculated beforehand in our DFT code, with the same PAW files. A threshold shift is the vacuum step of a blank, which is the same stack with a layer of HfO₂, less this stack's. The learned potential is poor for open 4f shells, so it melted Y in place of Sm, and only the DFT relaxation tells the two apart. There Sm is trivalent, with its 4f electrons held in the core, so their levels are left out of the gap.", "check_against_measurements": "This method missed its check: for six elements, differences between mean shifts were 0.32 V off, where 0.25 was allowed and predicting no change gives 0.44. That supports a large change's direction, and not its size. The other quantities are unchecked. No measured shift was compared for Sm.", "limits": "There is no silicon channel, gate metal or fixed charge, and the layer was put at the interface by hand. The potentials have no explicit long-range electrostatics. PET-MAD's energies favour large dipoles more than r²SCAN's do, so it probably exaggerates differences between layers. The slab's free faces can set its gap. The melt's height is fixed by an assumed volume for each oxide, which the added thickness mostly repeats.", "note": "This is one small glass. Its step scatters from glass to glass by 0.6 to 1.2 V, depending on the layer, so only the mean of many is a prediction. A state's shares are as our DFT code divides it among the atoms, and another division would give other shares.", "caution": "Some of these results are doubtful; see the notes after them.", "zero_of_the_shifts": "The blank only adds HfO₂ to HfO₂, which should shift nothing, yet its vacuum step lies 0.26 ± 0.05 V from that of the stack with no layer, for an unknown cause. So the zero of these shifts is unsure by about that much, and those from the blank were mostly more negative than the measured ones.", "threshold_shift_of_all_cells_V": {"mean": -0.546, "standard_error": 0.072, "cells": 128, "mean_from_the_stack_with_no_layer": -0.282}, "r2SCAN": {"vacuum_step_hafnia_less_silica_eV": -1.119, "slab_gap_eV": 3.955, "highest_filled_state_shares": {"O": 0.95, "Si": 0.02, "Hf": 0.01, "La": 0.02, "Sm": 0.0}, "lowest_empty_state_shares": {"O": 0.18, "Si": 0.0, "Hf": 0.2, "La": 0.61, "Sm": 0.0}, "threshold_shift_V": -0.277, "largest_force_left_eV_per_angstrom": 1.131, "dopants": {"La": {"effective_coordination_number": 5.45, "oxygen_bond_angstrom": 2.444, "share_of_its_oxygens_on_Si": 0.52, "share_of_its_oxygens_on_Hf": 0.61}, "Sm": {"effective_coordination_number": 4.96, "oxygen_bond_angstrom": 2.3, "share_of_its_oxygens_on_Si": 0.5, "share_of_its_oxygens_on_Hf": 0.67}}, "Si_O_Si_bridges": 39, "oxygens_on_one_Si": 18, "O_O_bonds": 0}, "structure_from_the_learned_potentials": {"cell_angstrom": [10.5, 10.5, 29.0], "elements": "O O Si O Si O O O O O Si Si O O O O O O O Si O O Si O O O O O Si O O O O Si O Si O Si O O Si O O O Si O O O Si O Si Si Si Si Si O O O O O O O O O Si Si Si Si O Si O Si O O O Hf O O O O O O O Hf Hf O O O O O Hf Hf O O O O O O Hf Hf O O Hf O Hf O O Hf Hf O Hf Hf O O Hf O Hf O O Hf O O O O O O Hf O Hf O O Hf O O O Hf O Hf Hf O O Hf Hf O La La O O O Sm O La O O O Sm O O La Sm O O Sm O", "tags": "11101100100001111100010011001010101110101001101101000000001100000111111121221212111222211121221111211111122112211222122221212222112211121122211211111111111111111111", "positions_angstrom": [[2.8, 1.338, 12.612], [10.15, 4.211, 9.166], [2.329, 0.435, 9.303], [2.556, 7.418, 8.516], [0.189, 7.165, 17.162], [5.314, 0.016, 12.157], [2.048, 0.667, 7.689], [3.734, 3.728, 5.755], [1.579, 9.55, 9.632], [0.396, 8.59, 7.471], [4.088, 7.032, 8.165], [5.14, 9.681, 6.636], [4.251, 5.845, 7.078], [7.504, 2.942, 19.023], [3.894, 0.32, 9.817], [7.275, 1.435, 13.615], [0.508, 7.257, 9.962], [5.46, 7.033, 12.138], [7.866, 5.01, 7.366], [4.957, 4.532, 6.44], [5.914, 10.472, 7.838], [8.273, 10.475, 9.107], [1.022, 4.642, 8.329], [4.654, 8.32, 7.376], [6.372, 1.38, 10.196], [6.124, 9.256, 10.004], [7.579, 8.41, 7.667], [7.849, 2.363, 8.106], [1.291, 1.316, 11.918], [9.134, 9.117, 5.594], [10.374, 8.73, 17.52], [1.551, 3.405, 7.417], [7.467, 4.273, 9.711], [1.189, 8.236, 8.819], [0.422, 0.105, 12.534], [1.585, 6.25, 10.698], [7.494, 9.229, 13.151], [7.139, 3.821, 8.186], [0.834, 2.041, 15.747], [9.204, 5.132, 5.223], [9.963, 5.39, 12.81], [6.347, 9.361, 5.561], [3.873, 10.435, 5.963], [1.968, 5.103, 9.565], [5.36, 0.132, 10.512], [7.524, 7.031, 5.48], [4.173, 4.789, 11.56], [1.574, 1.469, 10.29], [2.306, 0.413, 6.105], [2.909, 7.014, 11.217], [7.704, 5.474, 5.818], [7.001, 9.549, 8.661], [0.225, 5.644, 5.611], [2.143, 3.384, 5.875], [7.676, 8.526, 6.041], [5.615, 3.677, 7.656], [6.231, 4.824, 5.411], [2.024, 1.841, 5.372], [4.828, 6.584, 9.53], [8.894, 2.261, 10.495], [0.423, 7.21, 5.155], [0.58, 5.734, 7.205], [1.295, 9.807, 5.44], [1.266, 4.502, 5.046], [0.193, 8.676, 5.88], [4.432, 6.329, 11.129], [8.979, 3.9, 10.253], [7.86, 1.494, 9.501], [9.064, 4.7, 11.631], [6.556, 10.498, 13.331], [9.961, 4.466, 14.1], [2.12, 1.834, 16.643], [9.18, 6.886, 22.119], [9.561, 9.921, 15.175], [7.43, 9.638, 23.893], [5.682, 8.35, 23.513], [8.082, 8.532, 19.319], [2.184, 4.366, 21.929], [5.141, 6.34, 15.424], [3.934, 1.956, 23.952], [4.021, 8.576, 16.583], [3.591, 5.904, 20.314], [2.03, 0.997, 18.09], [9.186, 3.107, 23.517], [0.431, 0.522, 22.419], [5.688, 4.358, 21.932], [0.436, 1.956, 23.946], [7.665, 0.807, 16.467], [6.666, 5.546, 17.784], [7.31, 0.646, 20.263], [9.18, 8.35, 23.511], [5.505, 5.415, 19.481], [3.927, 9.64, 23.887], [7.431, 7.198, 23.94], [5.225, 1.607, 17.422], [2.628, 9.08, 18.896], [4.61, 3.51, 19.559], [7.528, 5.875, 20.295], [7.432, 5.767, 22.413], [6.272, 9.243, 19.821], [5.432, 7.497, 19.292], [5.965, 9.537, 17.874], [2.129, 7.3, 19.792], [0.392, 0.881, 20.371], [4.199, 4.532, 16.135], [3.929, 7.2, 23.939], [3.932, 4.395, 23.885], [3.992, 10.268, 17.706], [0.74, 10.034, 18.937], [0.427, 9.641, 23.884], [3.93, 5.769, 22.413], [6.34, 1.891, 15.53], [2.778, 3.266, 17.125], [7.436, 1.954, 23.954], [3.932, 0.522, 22.425], [0.433, 4.397, 23.88], [9.182, 7.011, 19.87], [5.686, 9.608, 21.934], [2.182, 6.888, 22.115], [5.686, 3.104, 23.52], [2.184, 1.636, 22.131], [4.797, 3.121, 14.87], [5.681, 6.882, 22.123], [9.472, 0.427, 18.317], [2.179, 9.612, 21.929], [9.184, 4.361, 21.93], [2.185, 3.108, 23.515], [5.685, 1.633, 22.138], [5.71, 7.386, 17.116], [3.157, 0.729, 15.95], [9.182, 1.637, 22.133], [7.433, 0.519, 22.426], [0.597, 5.846, 20.262], [7.38, 8.0, 16.138], [4.207, 5.7, 17.805], [2.181, 8.352, 23.508], [1.621, 6.728, 17.856], [5.757, 1.95, 19.299], [0.431, 5.771, 22.407], [7.436, 4.394, 23.888], [9.176, 9.612, 21.933], [9.147, 1.801, 19.7], [8.511, 9.63, 16.783], [0.432, 7.201, 23.935], [2.842, 3.783, 13.008], [1.983, 3.834, 19.45], [0.377, 8.34, 20.076], [7.674, 3.361, 15.762], [4.628, 0.271, 19.749], [8.435, 4.284, 17.536], [0.405, 7.111, 15.584], [9.617, 2.145, 14.229], [5.569, 10.468, 14.655], [9.522, 6.295, 17.926], [2.775, 5.11, 14.958], [10.483, 8.746, 13.706], [10.189, 3.285, 18.865], [9.35, 6.877, 13.083], [6.974, 7.075, 13.752], [3.496, 10.33, 13.94], [0.972, 5.585, 12.073], [2.198, 8.64, 14.054], [2.656, 7.198, 15.551], [0.698, 2.717, 12.452]]}, "structure_after_r2SCAN": {"cell_angstrom": [10.5, 10.5, 29.0], "elements": "O O Si O Si O O O O O Si Si O O O O O O O Si O O Si O O O O O Si O O O O Si O Si O Si O O Si O O O Si O O O Si O Si Si Si Si Si O O O O O O O O O Si Si Si Si O Si O Si O O O Hf O O O O O O O Hf Hf O O O O O Hf Hf O O O O O O Hf Hf O O Hf O Hf O O Hf Hf O Hf Hf O O Hf O Hf O O Hf O O O O O O Hf O Hf O O Hf O O O Hf O Hf Hf O O Hf Hf O La La O O O Sm O La O O O Sm O O La Sm O O Sm O", "tags": "11101100100001111100010011001010101110101001101101000000001100000111111121221212111222211121221111211111122112211222122221212222112211121122211211111111111111111111", "positions_angstrom": [[2.816, 1.438, 12.375], [10.144, 4.224, 9.162], [2.313, 0.448, 9.277], [2.556, 7.418, 8.516], [0.182, 7.644, 16.824], [5.355, 0.158, 12.054], [2.048, 0.667, 7.689], [3.734, 3.728, 5.755], [1.578, 9.558, 9.638], [0.396, 8.59, 7.471], [4.088, 7.032, 8.165], [5.14, 9.681, 6.636], [4.251, 5.845, 7.078], [7.658, 3.438, 18.548], [3.877, 0.344, 9.768], [7.272, 1.783, 13.255], [0.471, 7.268, 9.943], [5.312, 7.466, 12.018], [7.866, 5.01, 7.366], [4.957, 4.532, 6.44], [5.914, 10.472, 7.838], [8.282, 10.464, 9.101], [1.022, 4.642, 8.329], [4.654, 8.32, 7.376], [6.37, 1.419, 10.101], [6.109, 9.28, 9.985], [7.579, 8.41, 7.667], [7.849, 2.363, 8.106], [1.306, 1.526, 11.739], [9.134, 9.117, 5.594], [10.354, 9.215, 17.134], [1.551, 3.405, 7.417], [7.485, 4.275, 9.711], [1.189, 8.236, 8.819], [0.362, 0.371, 12.321], [1.52, 6.258, 10.707], [7.741, 9.589, 12.77], [7.139, 3.821, 8.186], [1.042, 2.429, 15.381], [9.204, 5.132, 5.223], [9.884, 5.459, 12.827], [6.347, 9.361, 5.561], [3.873, 10.435, 5.963], [1.941, 5.101, 9.593], [5.353, 0.184, 10.418], [7.524, 7.031, 5.48], [4.422, 4.981, 11.609], [1.541, 1.582, 10.114], [2.306, 0.413, 6.105], [2.856, 7.014, 11.181], [7.704, 5.474, 5.818], [7.001, 9.549, 8.661], [0.225, 5.644, 5.611], [2.143, 3.384, 5.875], [7.676, 8.526, 6.041], [5.615, 3.677, 7.656], [6.231, 4.824, 5.411], [2.024, 1.841, 5.372], [4.855, 6.641, 9.509], [8.924, 2.243, 10.466], [0.423, 7.21, 5.155], [0.58, 5.734, 7.205], [1.295, 9.807, 5.44], [1.266, 4.502, 5.046], [0.193, 8.676, 5.88], [4.432, 6.493, 11.103], [8.989, 3.884, 10.257], [7.883, 1.488, 9.479], [9.073, 4.593, 11.688], [6.707, 10.767, 13.085], [9.75, 4.69, 14.242], [2.304, 2.285, 16.319], [9.303, 7.403, 21.723], [9.594, 10.358, 14.856], [7.554, 10.155, 23.496], [5.806, 8.866, 23.116], [8.221, 9.041, 18.965], [2.308, 4.883, 21.533], [5.386, 6.754, 15.106], [4.057, 2.473, 23.555], [4.205, 9.024, 16.226], [3.726, 6.45, 19.913], [2.148, 1.512, 17.795], [9.31, 3.624, 23.121], [0.555, 1.039, 22.022], [5.811, 4.874, 21.536], [0.559, 2.473, 23.55], [8.07, 1.691, 15.97], [6.824, 6.107, 17.452], [7.453, 1.183, 19.884], [9.304, 8.867, 23.115], [5.61, 5.947, 19.082], [4.051, 10.157, 23.49], [7.555, 7.715, 23.543], [5.378, 2.056, 17.056], [2.706, 9.553, 18.485], [4.798, 4.023, 19.15], [7.607, 6.42, 19.935], [7.555, 6.284, 22.016], [6.43, 9.747, 19.446], [5.531, 8.06, 18.855], [6.259, 10.123, 17.468], [2.206, 7.813, 19.445], [0.501, 1.374, 19.975], [4.61, 4.875, 15.786], [4.052, 7.717, 23.542], [4.055, 4.912, 23.488], [4.126, 10.695, 17.394], [0.809, 10.526, 18.537], [0.551, 10.158, 23.487], [4.054, 6.286, 22.016], [6.252, 2.231, 15.116], [2.99, 3.704, 16.788], [7.559, 2.471, 23.557], [4.056, 1.039, 22.028], [0.557, 4.914, 23.484], [9.286, 7.483, 19.497], [5.809, 10.125, 21.538], [2.306, 7.405, 21.718], [5.81, 3.621, 23.123], [2.308, 2.153, 21.734], [4.591, 3.197, 14.481], [5.805, 7.399, 21.726], [9.547, 0.942, 17.952], [2.303, 10.129, 21.532], [9.308, 4.878, 21.533], [2.308, 3.625, 23.119], [5.808, 2.15, 21.741], [5.92, 7.885, 16.727], [3.314, 1.104, 15.713], [9.306, 2.153, 21.737], [7.557, 1.036, 22.029], [0.694, 6.366, 19.887], [7.564, 8.502, 15.772], [4.298, 6.134, 17.368], [2.304, 8.869, 23.112], [1.628, 7.237, 17.531], [5.922, 2.451, 18.912], [0.554, 6.288, 22.011], [7.56, 4.911, 23.491], [9.299, 10.128, 21.536], [9.284, 2.359, 19.31], [8.502, 10.279, 16.465], [0.556, 7.718, 23.538], [3.002, 3.849, 12.913], [2.118, 4.306, 18.98], [0.473, 8.868, 19.698], [6.748, 4.178, 15.44], [4.787, 0.75, 19.366], [8.517, 4.709, 16.833], [0.394, 7.419, 15.272], [9.679, 2.199, 13.987], [5.862, 10.633, 14.5], [9.55, 6.74, 17.578], [3.143, 5.429, 14.632], [10.44, 8.926, 13.416], [10.363, 3.772, 18.433], [9.264, 6.965, 12.869], [6.977, 7.445, 13.436], [3.644, 10.482, 13.767], [0.901, 5.671, 12.111], [2.188, 8.893, 13.84], [2.763, 7.436, 15.374], [0.762, 2.936, 12.295]]}, "notes_on_the_results": {"known_limit": "Where our DFT code holds a lanthanide's 4f shell in the core, it uses pslibrary's PAW files with an added f projector. That projector was set by agreement with VASP, so a repeat in VASP isn't wholly independent. "}, "run_times": ["melt and quench of 2 cells with the learned potential PET-MAD, 64 runs (164 atoms): 2,513 to 6,662 s each on 4 vCPUs (AMD EPYC, Intel Xeon).", "r²SCAN relaxation in our DFT code, 128 runs (164 atoms): 166 to 1,082 s each on 16 vCPUs (AMD EPYC, Intel Xeon).", "HSE06 single point in our DFT code, 4 runs (164 atoms): 564 to 1,004 s each on 16 vCPUs (AMD EPYC, Intel Xeon)."]}